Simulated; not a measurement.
{"formula": "Ba2SrZn", "space_group": "P4mm", "property": "electric field gradients and quadrupole couplings", "method": {"name": "r²SCAN", "program": "dft", "known_error": "In our tests on 74 crystals, 83 quadrupole couplings of various elements lay typically 10% from the measured ones, and within 25% four times in five, though small ones can be far off."}, "notes": ["The gradients are for atoms at rest. Vzz is the tensor's principal value of largest size. A coupling is the size of eQVzz/h, for the isotope's tabulated quadrupole moment Q (Stone, IAEA, INDC(NDS)-0833, 2021). A site's number counts its element's sites in the structure's order."], "caution": "Some of these results are doubtful; see the notes after them.", "values": {"sites": {"Ba1": {"Vzz_1e21_V_per_m2": -1.94, "asymmetry": 0.0, "isotope": "137Ba", "quadrupole_coupling_size_MHz": 11.1, "highest_NQR_line_MHz": 5.53}, "Ba2": {"Vzz_1e21_V_per_m2": -7.54, "asymmetry": 0.0, "isotope": "137Ba", "quadrupole_coupling_size_MHz": 43.0, "highest_NQR_line_MHz": 21.5}, "Sr": {"Vzz_1e21_V_per_m2": 1.7, "asymmetry": 0.0, "isotope": "87Sr", "quadrupole_coupling_size_MHz": 12.5, "highest_NQR_line_MHz": 2.08}, "Zn": {"Vzz_1e21_V_per_m2": 1.24, "asymmetry": 0.0, "Vzz_axis": "along c", "isotope": "67Zn", "quadrupole_coupling_size_MHz": 3.65, "highest_NQR_line_MHz": 1.1}}}, "structure": {"cell": {"a": 4.109, "c": 11.092}, "sites": [["Ba", "1a", 0, 0, 0], ["Ba", "1b", 0.5, 0.5, 0.3419], ["Sr", "1a", 0, 0, 0.6625], ["Zn", "1b", 0.5, 0.5, 0.8197]], "relaxed_in": "r²SCAN", "starting_structure": "a calculated one from the Alexandria database"}, "ground_state": {"method": "r²SCAN", "program": "dft", "energy_above_hull_meV_per_atom": 20, "magnetic_order": "none"}, "notes_on_the_results": {"notes": ["At Ba1, Ba2 and Sr, a coarser mesh of k-points may change the gradient by up to a quarter, or by 0.04 × 10²¹ V/m² where it is small.", "The remaining notes are on the crystal's structure and ground state.", "Another structure of this formula, one from Alexandria in space group P4/mmm, lies 6 meV per atom below the crystal.", "No moments are counted, by the atomic spheres and the net moment, but the run that gives the ground state's energy is spin-polarised, which the real crystal may not be. Its spin density's absolute value adds up to 0.33 μB per atom. Other results here may be for a state without spin."]}, "run_times": {"this_property": ["r²SCAN single point with electric field gradients (4 atoms, 5,054 k-points): 32 s on 16 vCPUs (Intel Xeon).", "r²SCAN single point with electric field gradients (4 atoms, 2,000 k-points): 29 s on 4 vCPUs (Intel Xeon).", "Together these used 10 vCPU-minutes."]}}